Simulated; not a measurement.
{"material": "amorphous SiO₂/largely crystalline HfO₂ with an oxide layer of 75% Ce and 25% Ga", "family": "dipole layers between amorphous silica and largely crystalline hafnia", "design": {"dopant": "Ce", "codopant": "Ga", "share": 25}, "added_cations_1e14_per_cm2": {"Ce": 5.44, "Ga": 1.81}, "method": "Learned potentials made this structure. NEP89 quenched the two films, and PET-MAD relaxed them, and then, with every mass set to 25 u, melted the middle of the stack at 5000 K, held it at 3200 K for 4.5 ps, cooled it to 1400 K in 9 ps and then to 100 K, and relaxed it. r²SCAN at 500 eV (PAW, Γ point, dipole correction) then relaxed it for up to 12 steps, towards 0.12 eV/Å. Atoms tagged 0 stayed where the potentials put them, and those tagged 2 moved as one body. The undoped stacks' and crystalline oxides' values were calculated beforehand in the DFT code, with the same PAW files. A threshold shift is the vacuum step of a blank, which is the same stack with a layer of HfO₂, less this stack's.", "check_against_measurements": "This method missed its check: for six elements, differences between mean shifts were 0.32 V off, where 0.25 was allowed and predicting no change gives 0.44. That supports a large change's direction, and not its size. The other quantities are unchecked. No measured shift was compared for Ce. No measured shift was compared for Ga.", "limits": "There is no silicon channel, gate metal or fixed charge, and the layer was put at the interface by hand. The potentials have no explicit long-range electrostatics. PET-MAD's energies favour large dipoles more than r²SCAN's do, so it probably exaggerates differences between layers. The slab's free faces can set its gap. The melt's height is fixed by an assumed volume for each oxide, which the added thickness mostly repeats.", "note": "This is one small glass. Its step scatters from glass to glass by 0.6 to 1.2 V, depending on the layer, so only the mean of many is a prediction. A state's shares are as the DFT code divides it among the atoms, and another division would give other shares.", "zero_of_the_shifts": "The blank only adds HfO₂ to HfO₂, which should shift nothing, yet its vacuum step lies 0.26 ± 0.05 V from that of the stack with no layer, for an unknown cause. So the zero of these shifts is unsure by about that much, and those from the blank were mostly more negative than the measured ones.", "threshold_shift_of_all_cells_V": {"mean": -0.463, "standard_error": 0.065, "cells": 123, "mean_from_the_stack_with_no_layer": -0.201}, "r2SCAN": {"vacuum_step_hafnia_less_silica_eV": -0.746, "slab_gap_eV": 1.251, "highest_filled_state_shares": {"O": 0.95, "Si": 0.0, "Hf": 0.04, "Ce": 0.0, "Ga": 0.0}, "lowest_empty_state_shares": {"O": 0.04, "Si": 0.0, "Hf": 0.0, "Ce": 0.96, "Ga": 0.0}, "threshold_shift_V": -0.774, "largest_force_left_eV_per_angstrom": 0.116, "dopants": {"Ce": {"effective_coordination_number": 4.86, "oxygen_bond_angstrom": 2.213, "share_of_its_oxygens_on_Si": 0.33, "share_of_its_oxygens_on_Hf": 0.63}, "Ga": {"effective_coordination_number": 3.93, "oxygen_bond_angstrom": 1.869, "share_of_its_oxygens_on_Si": 0.5, "share_of_its_oxygens_on_Hf": 0.5}}, "Si_O_Si_bridges": 40, "oxygens_on_one_Si": 16, "O_O_bonds": 0}, "structure_from_the_learned_potentials": {"cell_angstrom": [10.5, 10.5, 29.0], "elements": "O Si O Si O O O Si O O Si Si O O Si Si O Si O Si O O O O O O Si O O Si Si O Si O O O O O O O O O Si O Si Si Si Si O O O O O O O O Si Si O O O O Si Si O O Si O O O O Si O O Hf O Hf O O O O O O O Hf Hf O Hf O O O O O O O O O O O Hf O Hf O O O Hf Hf O Hf O Hf O O O O Hf O O O O O Hf Hf Hf O Hf O Hf O O O O O Hf Hf O Hf Hf Hf O Hf O Hf O O O Ce O O Ce O O Ce Ga O O Ce Ce O O O O O Ga O Ce O", "tags": "10011010111001110001011000111001110010000001100101111000100010110011111012112111111111122212211122222221211122212221212122211111222121122221112211111111111111111111111", "positions_angstrom": [[9.468, 1.983, 10.434], [8.084, 5.656, 6.48], [2.458, 1.23, 7.677], [8.526, 6.967, 12.043], [4.189, 6.584, 9.85], [4.621, 7.228, 5.385], [2.427, 2.99, 9.757], [8.967, 0.831, 7.065], [1.535, 6.963, 10.685], [5.974, 8.517, 10.544], [2.854, 2.327, 11.171], [7.81, 8.662, 6.682], [7.625, 8.585, 8.315], [4.908, 6.906, 12.236], [1.077, 6.817, 12.234], [6.799, 9.37, 9.456], [8.011, 5.58, 8.109], [2.859, 3.557, 5.647], [8.404, 7.239, 6.153], [5.824, 5.567, 12.316], [5.014, 1.647, 7.123], [5.257, 4.58, 13.439], [2.204, 3.059, 12.432], [6.356, 9.006, 6.05], [0.539, 3.223, 7.845], [4.599, 8.04, 7.849], [5.87, 3.12, 10.819], [9.121, 4.536, 10.176], [3.418, 8.889, 11.151], [5.016, 5.669, 5.799], [3.93, 6.607, 8.275], [7.904, 10.358, 10.142], [1.217, 7.382, 9.099], [9.54, 3.533, 12.65], [9.648, 1.973, 6.116], [4.716, 5.544, 7.377], [2.62, 0.742, 11.171], [10.43, 6.488, 8.833], [6.643, 5.344, 5.715], [5.637, 10.237, 8.638], [2.336, 6.854, 8.033], [2.965, 3.714, 7.259], [6.07, 1.26, 8.27], [5.738, 4.727, 10.89], [4.552, 7.768, 10.901], [10.417, 3.417, 6.326], [4.815, 8.59, 6.319], [3.48, 9.51, 17.77], [9.85, 0.458, 8.359], [10.466, 10.188, 10.99], [0.246, 9.478, 16.74], [8.558, 8.383, 12.778], [8.416, 7.009, 10.42], [3.967, 4.629, 5.052], [7.546, 1.38, 7.623], [0.984, 8.976, 8.924], [1.187, 0.287, 16.243], [3.644, 0.997, 6.534], [3.87, 9.921, 6.104], [9.304, 4.615, 6.096], [4.513, 2.449, 11.475], [1.226, 3.705, 5.344], [8.999, 5.923, 9.348], [8.939, 3.298, 11.168], [8.76, 9.914, 6.277], [3.258, 1.998, 5.288], [9.453, 0.424, 9.967], [1.09, 0.143, 14.629], [5.988, 2.42, 9.387], [7.34, 2.916, 11.556], [5.01, 9.226, 14.401], [2.073, 2.758, 8.211], [9.734, 6.384, 15.114], [3.108, 9.06, 22.126], [8.551, 6.807, 16.722], [8.121, 5.219, 19.86], [1.355, 7.946, 22.411], [4.569, 8.519, 17.202], [4.095, 0.151, 18.747], [1.519, 5.375, 19.45], [2.415, 8.444, 18.395], [3.467, 5.761, 17.9], [0.585, 1.539, 17.034], [4.844, 2.635, 20.316], [3.081, 1.564, 19.785], [2.986, 6.832, 19.612], [4.222, 4.036, 16.088], [10.106, 0.033, 23.514], [8.355, 4.131, 23.94], [4.854, 4.13, 23.948], [1.465, 4.387, 15.58], [8.357, 1.325, 23.889], [1.358, 9.385, 23.938], [1.359, 0.178, 19.446], [9.298, 3.522, 15.178], [8.2, 8.638, 15.859], [10.105, 9.061, 22.125], [8.354, 9.383, 23.94], [4.855, 6.573, 23.89], [3.107, 5.28, 23.516], [10.103, 1.283, 21.929], [3.108, 0.03, 23.517], [1.353, 6.575, 23.883], [8.29, 2.61, 20.288], [1.352, 1.326, 23.886], [6.046, 8.556, 15.943], [0.386, 9.018, 18.844], [10.355, 4.099, 18.14], [6.606, 0.031, 23.516], [3.108, 3.811, 22.125], [8.354, 2.695, 22.414], [8.484, 1.98, 17.621], [6.602, 3.812, 22.127], [3.107, 1.284, 21.934], [4.856, 9.382, 23.943], [9.988, 6.0, 19.865], [6.6, 6.534, 21.934], [4.81, 7.653, 20.248], [6.603, 9.062, 22.124], [1.406, 2.639, 20.303], [10.105, 6.533, 21.93], [8.354, 7.946, 22.414], [6.604, 5.28, 23.518], [1.942, 4.316, 17.633], [6.306, 0.799, 12.988], [10.461, 4.824, 14.174], [6.495, 0.01, 16.746], [8.47, 0.113, 16.891], [1.358, 4.133, 23.94], [3.107, 6.534, 21.932], [4.859, 1.324, 23.892], [7.727, 4.988, 17.036], [8.357, 6.572, 23.884], [5.497, 5.203, 17.132], [6.759, 6.957, 19.804], [10.107, 3.809, 22.125], [4.856, 7.944, 22.415], [1.357, 2.695, 22.413], [10.107, 5.281, 23.513], [8.578, 7.698, 20.34], [6.596, 3.574, 19.743], [1.094, 8.278, 12.908], [4.855, 2.694, 22.417], [6.604, 1.286, 21.932], [7.378, 5.967, 12.61], [3.922, 1.779, 14.583], [3.314, 3.927, 14.09], [6.074, 6.559, 15.757], [5.977, 3.202, 17.883], [10.13, 1.765, 19.359], [5.676, 5.328, 19.217], [6.551, 2.556, 15.365], [10.039, 9.2, 14.132], [1.72, 9.726, 10.54], [2.999, 2.709, 18.105], [2.763, 10.428, 16.614], [4.907, 1.828, 16.59], [4.443, 0.154, 13.059], [1.73, 5.665, 13.174], [9.997, 6.229, 12.354], [8.872, 0.525, 14.922], [1.122, 7.715, 20.298], [9.239, 10.194, 18.78], [8.975, 3.61, 16.967], [9.974, 7.103, 18.14], [7.831, 2.175, 13.928], [7.036, 7.555, 17.949]]}, "structure_after_r2SCAN": {"cell_angstrom": [10.5, 10.5, 29.0], "elements": "O Si O Si O O O Si O O Si Si O O Si Si O Si O Si O O O O O O Si O O Si Si O Si O O O O O O O O O Si O Si Si Si Si O O O O O O O O Si Si O O O O Si Si O O Si O O O O Si O O Hf O Hf O O O O O O O Hf Hf O Hf O O O O O O O O O O O Hf O Hf O O O Hf Hf O Hf O Hf O O O O Hf O O O O O Hf Hf Hf O Hf O Hf O O O O O Hf Hf O Hf Hf Hf O Hf O Hf O O O Ce O O Ce O O Ce Ga O O Ce Ce O O O O O Ga O Ce O", "tags": "10011010111001110001011000111001110010000001100101111000100010110011111012112111111111122212211122222221211122212221212122211111222121122221112211111111111111111111111", "positions_angstrom": [[9.432, 1.958, 10.418], [8.084, 5.656, 6.48], [2.458, 1.23, 7.677], [8.462, 6.934, 12.018], [4.16, 6.582, 9.852], [4.621, 7.228, 5.385], [2.408, 3.026, 9.746], [8.967, 0.831, 7.065], [1.5, 6.974, 10.71], [5.951, 8.495, 10.535], [2.823, 2.334, 11.138], [7.81, 8.662, 6.682], [7.625, 8.585, 8.315], [4.875, 6.868, 12.237], [1.015, 6.796, 12.255], [6.785, 9.354, 9.454], [8.011, 5.58, 8.109], [2.859, 3.557, 5.647], [8.404, 7.239, 6.153], [5.778, 5.517, 12.291], [5.014, 1.647, 7.123], [5.227, 4.443, 13.34], [2.143, 3.031, 12.397], [6.356, 9.006, 6.05], [0.539, 3.223, 7.845], [4.599, 8.04, 7.849], [5.832, 3.135, 10.78], [9.129, 4.515, 10.15], [3.399, 8.878, 11.164], [5.016, 5.669, 5.799], [3.93, 6.607, 8.275], [7.89, 10.335, 10.149], [1.217, 7.379, 9.105], [9.504, 3.492, 12.61], [9.648, 1.973, 6.116], [4.716, 5.544, 7.377], [2.59, 0.745, 11.106], [10.43, 6.488, 8.833], [6.643, 5.344, 5.715], [5.637, 10.237, 8.638], [2.336, 6.854, 8.033], [2.965, 3.714, 7.259], [6.07, 1.26, 8.27], [5.704, 4.742, 10.826], [4.534, 7.751, 10.91], [10.417, 3.417, 6.326], [4.815, 8.59, 6.319], [3.094, 9.351, 17.656], [9.85, 0.458, 8.359], [10.451, 10.172, 10.982], [-0.099, 9.616, 16.647], [8.453, 8.362, 12.73], [8.375, 6.981, 10.399], [3.967, 4.629, 5.052], [7.546, 1.38, 7.623], [0.984, 8.976, 8.924], [0.914, 0.395, 16.199], [3.644, 0.997, 6.534], [3.87, 9.921, 6.104], [9.304, 4.615, 6.096], [4.473, 2.453, 11.417], [1.226, 3.705, 5.344], [9.003, 5.911, 9.34], [8.909, 3.278, 11.133], [8.76, 9.914, 6.277], [3.258, 1.998, 5.288], [9.433, 0.401, 9.957], [0.779, 0.302, 14.576], [5.97, 2.437, 9.357], [7.3, 2.93, 11.51], [4.791, 9.185, 14.288], [2.073, 2.758, 8.211], [9.546, 6.283, 15.062], [2.706, 8.867, 21.975], [8.29, 6.642, 16.587], [7.719, 5.061, 19.695], [0.954, 7.753, 22.26], [4.151, 8.362, 17.032], [3.72, -0.085, 18.699], [1.117, 5.18, 19.375], [1.997, 8.28, 18.215], [3.033, 5.512, 17.779], [0.518, 1.73, 16.992], [4.459, 2.441, 20.183], [2.722, 1.378, 19.657], [2.584, 6.63, 19.441], [4.081, 3.85, 15.975], [9.705, -0.16, 23.363], [7.953, 3.938, 23.789], [4.452, 3.937, 23.796], [1.284, 4.258, 15.528], [7.956, 1.132, 23.738], [0.956, 9.192, 23.787], [0.959, 0.023, 19.329], [9.086, 3.442, 15.092], [7.842, 8.45, 15.809], [9.704, 8.868, 21.974], [7.953, 9.19, 23.789], [4.454, 6.38, 23.739], [2.706, 5.087, 23.365], [9.701, 1.09, 21.778], [2.706, -0.163, 23.366], [0.951, 6.382, 23.732], [7.9, 2.44, 20.136], [0.95, 1.133, 23.735], [5.669, 8.331, 15.84], [0.009, 8.87, 18.733], [9.895, 4.05, 18.058], [6.204, -0.162, 23.365], [2.707, 3.618, 21.974], [7.952, 2.502, 22.263], [8.268, 1.776, 17.426], [6.2, 3.619, 21.976], [2.706, 1.091, 21.783], [4.455, 9.189, 23.792], [9.603, 5.818, 19.72], [6.199, 6.341, 21.783], [4.4, 7.479, 20.08], [6.202, 8.869, 21.973], [1.033, 2.488, 20.104], [9.704, 6.34, 21.779], [7.953, 7.753, 22.263], [6.203, 5.087, 23.367], [1.522, 4.01, 17.609], [6.21, 0.773, 12.822], [10.328, 4.736, 14.146], [6.107, -0.2, 16.729], [8.069, -0.09, 16.779], [0.957, 3.94, 23.789], [2.705, 6.341, 21.781], [4.458, 1.132, 23.741], [7.365, 4.857, 16.742], [7.956, 6.379, 23.733], [5.218, 5.111, 17.042], [6.346, 6.793, 19.671], [9.705, 3.616, 21.974], [4.454, 7.751, 22.264], [0.956, 2.502, 22.262], [9.705, 5.088, 23.362], [8.169, 7.534, 20.165], [6.19, 3.425, 19.663], [1.024, 8.244, 12.966], [4.453, 2.501, 22.266], [6.203, 1.093, 21.781], [7.334, 5.914, 12.59], [3.736, 1.698, 14.48], [3.213, 3.928, 14.055], [5.46, 6.388, 15.516], [5.769, 3.052, 17.781], [9.717, 1.579, 19.29], [5.254, 5.152, 19.135], [6.377, 2.276, 15.326], [9.904, 9.206, 14.091], [1.7, 9.722, 10.514], [2.837, 2.545, 18.002], [2.448, 10.36, 16.526], [4.641, 1.66, 16.528], [4.327, 0.139, 12.952], [1.642, 5.615, 13.175], [9.932, 6.222, 12.342], [8.552, 0.341, 14.812], [0.724, 7.546, 20.147], [8.832, 10.015, 18.662], [8.592, 3.468, 16.853], [9.634, 6.994, 18.004], [7.653, 2.118, 13.842], [6.548, 7.171, 17.72]]}, "run_times": ["melt and quench of 2 cells with the learned potential PET-MAD, 64 runs (167 atoms): 2,063 to 5,001 s each on 4 vCPUs (AMD EPYC, Intel Xeon).", "r²SCAN relaxation, 128 runs (167 atoms): 434 to 13,799 s each on 16 vCPUs (AMD EPYC, Intel Xeon).", "HSE06 single point, 4 runs (167 atoms): 563 to 1,136 s each on 16 vCPUs (AMD EPYC, Intel Xeon)."]}